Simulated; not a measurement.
{"formula": "LaIn2Sb", "space_group": "P4/mmm", "property": "relaxed structure and formation energy", "method": {"name": "r²SCAN+rVV10", "program": "dft"}, "notes": ["A learned potential took the relaxation's first steps, and DFT finished it. No distortion of lower symmetry was looked for, except any that an order of spins or orbitals brings, so the crystal may be unstable against one.", "The values with spin–orbit coupling rest on a further run, with no atom moved. All the others leave it out.", "The hull is built from a list of measured and predicted phases of these elements, in the same method. Most of those were relaxed by a learned potential and then loosely by DFT, which in a few left the potential's cell as it was.", "The states at the Fermi level are averaged over about 0.1 eV.", "The formation energy is relative to double hcp La, fcc In and rhombohedral Sb.", "Our list of phases has no other structure of this formula, so none was compared."], "structure": {"cell": {"a": 4.688, "c": 4.95}, "sites": [["La", "1a", 0, 0, 0], ["In", "2e", 0, 0.5, 0.5], ["Sb", "1c", 0.5, 0.5, 0]], "relaxed_in": "r²SCAN+rVV10", "before_relaxation": {"source": "a calculated one from the Alexandria database", "space_group": "P4/mmm", "cell": {"a": 4.674, "c": 5.122}, "sites": [["La", "1a", 0, 0, 0], ["In", "2e", 0, 0.5, 0.5], ["Sb", "1c", 0.5, 0.5, 0]]}}, "values": {"formation_energy_eV_per_atom": -0.69, "energy_above_hull_meV_per_atom": 70, "cohesive_energy_eV_per_atom": 3.77, "band_gap_eV": 0.0, "states_at_fermi_level_per_eV_per_atom": 0.51, "unenhanced_sommerfeld_coefficient_mJ_per_K2_per_mol_of_atoms": 1.2, "density_g_per_cm3": 7.48, "volume_Å3_per_atom": 27.19, "magnetic_order": "none", "formation_energy_with_spin_orbit_eV_per_atom": -0.693, "band_gap_with_spin_orbit_eV": 0.0, "states_at_fermi_level_with_spin_orbit_per_eV_per_atom": 0.51, "dimensions_of_bonding": 3, "is_polar": false, "nearest_neighbours_Å": {"In–In": 3.31, "La–Sb": 3.31}, "neighbours": {"La": "4 Sb at 3.31 Å and 8 In at 3.41 Å [cuboctahedron]", "In": "4 In at 3.31 Å, 4 La at 3.41 Å and 4 Sb at 3.41 Å [cuboctahedron]", "Sb": "4 La at 3.31 Å and 8 In at 3.41 Å [cuboctahedron]"}, "lowest_mixture_of_other_formulas": [{"formula": "LaSb", "space_group": "Fm-3m", "share_of_atoms": 0.5, "formation_energy_eV_per_atom": -1.52, "structure_is_from": "the Materials Project"}, {"formula": "In", "share_of_atoms": 0.5}], "energy_above_that_mixture_meV_per_atom": 70}, "notes_on_the_results": {"notes": ["No lower state came from starting with parallel or opposed spins."], "on_the_method": {"known_error": "On compounds with a large volume per atom in our tests, it missed measured formation enthalpies by 0.06 eV per atom and volumes by 1.7% on average. Its competing phases and elements may have used any of our builds. Put on one zero, their energies agreed within 0.13 meV per atom in nine of ten, but about one magnetic run in fifty ended in another state."}}, "run_times": {"relaxation_and_ground_state": ["The learned potential PET-MAD, first guess at the structure, which DFT may not use (4 atoms): 15 s on 4 vCPUs (AMD EPYC).", "r²SCAN+rVV10 single point, 8 runs: from 6 s (4 atoms, 288 k-points, light settings) to 12 s (8 atoms, 144 k-points, spin-polarised, light settings) on 4 vCPUs (AMD EPYC), summing to 69 s.", "r²SCAN+rVV10 relaxation (4 atoms, 320 k-points, 6 steps): 14 s on 4 vCPUs (AMD EPYC).", "r²SCAN+rVV10 relaxation (4 atoms, 1,936 k-points, 5 steps): 12 s on 16 vCPUs (AMD EPYC).", "r²SCAN+rVV10 single point with band energies (4 atoms, 392 k-points, bands at 193 k-points): 9 s on 4 vCPUs (AMD EPYC).", "r²SCAN+rVV10 single point with density of states (4 atoms, 1,296 k-points): 10 s on 4 vCPUs (AMD EPYC).", "r²SCAN+rVV10+SOC single point with density of states (4 atoms, 1,296 k-points): 12 s on 16 vCPUs (AMD EPYC).", "Together these used 14 vCPU-minutes."]}}